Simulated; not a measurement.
{"formula": "Ag2Au2Ga", "space_group": "Cmcm", "property": "relaxed structure and formation energy", "method": {"name": "r²SCAN", "program": "dft", "known_error": "On alloys and other crystals with few anions or none in our tests, it missed measured formation enthalpies by 0.05 eV per atom and volumes by 1.5% on average. Its competing phases and elements may have used any of our builds. Put on one zero, their energies agreed within 0.13 meV per atom in nine of ten, but about one magnetic run in fifty ended in another state."}, "notes": ["A learned potential took the relaxation's first steps, and DFT finished it. No distortion of lower symmetry was looked for, except any that an order of spins or orbitals brings, so the crystal may be unstable against one.", "The values with spin–orbit coupling rest on a further run, with no atom moved. All the others leave it out.", "The hull is built from a list of measured and predicted phases of these elements, in the same method. Most of those were relaxed by a learned potential and then loosely by DFT, which in a few left the potential's cell as it was.", "In our tests the cohesive energies of 22 transition metals missed by 0.4 eV per atom on average, and a compound carries its elements' errors in proportion.", "The states at the Fermi level are averaged over about 0.1 eV.", "A label such as Ag1 counts that element's sites, in the structure's order.", "The formation energy is relative to fcc Ag, fcc Au and α-Ga.", "Our list of phases has no other structure of this formula, so none was compared."], "values": {"formation_energy_eV_per_atom": -0.063, "energy_above_hull_meV_per_atom": 65, "cohesive_energy_eV_per_atom": 3.15, "band_gap_eV": 0.0, "states_at_fermi_level_per_eV_per_atom": 0.32, "unenhanced_sommerfeld_coefficient_mJ_per_K2_per_mol_of_atoms": 0.75, "density_g_per_cm3": 12.66, "volume_Å3_per_atom": 17.82, "magnetic_order": "none", "formation_energy_with_spin_orbit_eV_per_atom": -0.062, "band_gap_with_spin_orbit_eV": 0.0, "states_at_fermi_level_with_spin_orbit_per_eV_per_atom": 0.32, "dimensions_of_bonding": 3, "is_polar": false, "nearest_neighbours_Å": {"Au–Ga": 2.56, "Ag–Ga": 2.67, "Ag–Ag": 2.82}, "neighbours": {"Ag1": "4 Ag (2 at 2.82 and 2 at 2.99 Å), 6 Au (2 at 2.90 and 4 at 2.99 Å) and 4 Ga at 3.07 Å", "Ag2": "1 Ga at 2.67 Å, 6 Au (2 at 2.77, 2 at 2.80 and 2 at 2.83 Å) and 2 Ag at 2.99 Å", "Au1": "3 Ga (1 at 2.56 and 2 at 2.83 Å), 6 Ag (2 at 2.77 and 4 at 2.99 Å) and 1 Au at 2.99 Å", "Au2": "2 Ga at 2.62 Å, 6 Ag (2 at 2.80, 2 at 2.83 and 2 at 2.90 Å) and 1 Au at 2.99 Å", "Ga": "5 Au (1 at 2.56, 2 at 2.62 and 2 at 2.83 Å) and 5 Ag (1 at 2.67 and 4 at 3.07 Å)"}, "shortest_distances_of_other_pairs_Å": {"Ga–Ga": 3.95}, "lowest_mixture_of_other_formulas": [{"formula": "AuGa", "space_group": "Pnma", "share_of_atoms": 0.4, "formation_energy_eV_per_atom": -0.219, "structure_is_from": "the Materials Project"}, {"formula": "Ag3Au", "space_group": "Pm-3m", "share_of_atoms": 0.32, "formation_energy_eV_per_atom": -0.059, "structure_is_from": "the Materials Project"}, {"formula": "Ag4Au3", "space_group": "Immm", "share_of_atoms": 0.28, "formation_energy_eV_per_atom": -0.074, "structure_is_from": "Alexandria"}], "energy_above_that_mixture_meV_per_atom": 65}, "structure": {"cell": {"a": 4.71, "b": 13.394, "c": 5.65}, "sites": [["Ag", "4a", 0, 0, 0], ["Ag", "4c", 0, 0.197, 0.25], ["Au", "4c", 0, 0.5877, 0.25], ["Au", "4c", 0, 0.8106, 0.25], ["Ga", "4c", 0, 0.3967, 0.25]], "relaxed_in": "r²SCAN", "before_relaxation": {"source": "a calculated one from the Alexandria database", "space_group": "Cmcm", "cell": {"a": 4.788, "b": 13.554, "c": 5.674}, "sites": [["Ag", "4a", 0, 0, 0], ["Ag", "4c", 0, 0.1964, 0.25], ["Au", "4c", 0, 0.5872, 0.25], ["Au", "4c", 0, 0.8098, 0.25], ["Ga", "4c", 0, 0.3957, 0.25]]}}, "notes_on_the_results": {"notes": ["No lower state came from starting with parallel spins."]}, "run_times": {"relaxation_and_ground_state": ["The learned potential PET-MAD, first guess at the structure, which DFT may not use (10 atoms): 10 s on 4 vCPUs (AMD EPYC).", "r²SCAN single point, 5 runs (10 atoms): from 15 s (200 k-points, light settings) to 37 s (480 k-points) on 4 vCPUs (Intel Xeon), summing to 1.9 min.", "r²SCAN relaxation, 2 runs (10 atoms): 9 s (216 k-points, 5 steps) and 25 s (480 k-points, 6 steps) on 16 vCPUs.", "r²SCAN single point with band energies (10 atoms, 240 k-points, bands at 238 k-points): 15 s on 16 vCPUs (Intel Xeon).", "r²SCAN single point with density of states (10 atoms, 135 k-points, 1,080-point k-mesh for the density of states): 11 s on 16 vCPUs (Intel Xeon).", "r²SCAN+SOC single point with density of states (10 atoms, 135 k-points, 1,080-point k-mesh for the density of states): 37 s on 16 vCPUs (Intel Xeon).", "Together these used 34 vCPU-minutes."]}}